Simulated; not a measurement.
{"series": "added Br, on bare Pd(111)", "what_changes": "the coverage", "about": "These values are gathered from the members' own records, and the series may have further members that aren't given here. A pair of members is compared in the methods that have both. The methods disagree on it if two put it in opposite orders, each by more than any stated margin, and it's otherwise too close to tell if one is within that margin. Signs are counted likewise. A percentage is null where the mean size is within the margin. Agreement between methods doesn't show that they're right.", "quantities": [{"quantity": "the mean energy of 1/2 Br₂(g) → Br(surface), in eV", "methods_and_checks": ["r²SCAN+rVV10, on the lowest structures that a search on learned potentials and DFT's relaxations found. A mean or a change counts from the starting surface. RPBE and rev-vdW-DF2 are single points on the r²SCAN+rVV10 structures and lattice, and of those only rev-vdW-DF2 has dispersion. The cell keeps the untreated lattice, so a modified layer can be strained. Energies have no zero-point, thermal or spin–orbit terms, and none is a barrier. Against measurements, r²SCAN+rVV10 overbound atoms on metals by a mean 12% of their bonds (28% for halogens), where RPBE erred by 5%, and its shifts of levels were off by 38%. Both missed our marks."], "members": [{"member": "1.3 per nm², or 1/12 for each (1×1) cell of the unreconstructed face", "note": "The added atoms lie on the surface, and break none of its back bonds. Its own record lists a doubt.", "r²SCAN+rVV10": -2.15, "RPBE": -1.3, "rev-vdW-DF2": -1.88}, {"member": "3.8 per nm², or 1/4 for each (1×1) cell of the unreconstructed face", "note": "The added atoms lie on the surface, and break none of its back bonds. Its own record lists a doubt.", "r²SCAN+rVV10": -2.13, "RPBE": -1.27, "rev-vdW-DF2": -1.84}, {"member": "5.1 per nm², or 1/3 for each (1×1) cell of the unreconstructed face", "note": "The added atoms lie on the surface, and break none of its back bonds. Its own record lists a doubt.", "r²SCAN+rVV10": -2.08, "RPBE": -1.21, "rev-vdW-DF2": -1.81}, {"member": "7.6 per nm², or 1/2 for each (1×1) cell of the unreconstructed face", "note": "Back bonds broken in the cell: 8. Added atoms that lie beneath a neighbour: 0. Atoms other than H, N, O, S and halogens that lie over 1.2 Å from the starting places that they best match: 1 Pd (up to 5.4 Å; 1 lifted by over 1.5 Å, and at most 2.4). New bonds among the surface's own atoms: 1 Pd–Pd. A structure with no broken back bond, and no added atom beneath a neighbour, is within 0.01 eV for each added atom, which is too near to rank. Its own record lists a doubt.", "r²SCAN+rVV10": -1.58, "RPBE": -0.78, "rev-vdW-DF2": -1.35}, {"member": "11.4 per nm², or 3/4 for each (1×1) cell of the unreconstructed face", "note": "Back bonds broken in the cell: 16. Added atoms that lie beneath a neighbour: 4. Atoms other than H, N, O, S and halogens that lie over 1.2 Å from the starting places that they best match: 2 Pd (up to 4.7 Å; 2 lifted by over 1.5 Å, and at most 3.5). Its own record lists a doubt.", "r²SCAN+rVV10": -1.34, "RPBE": -0.63, "rev-vdW-DF2": -1.14}, {"member": "15.3 per nm², or 1 for each (1×1) cell of the unreconstructed face", "note": "Back bonds broken in the cell: 30. Added atoms that lie beneath a neighbour: 4. Atoms other than H, N, O, S and halogens that lie over 1.2 Å from the starting places that they best match: 4 Pd (up to 5.2 Å; 4 lifted by over 1.5 Å, and at most 4.9). Its own record lists a doubt.", "r²SCAN+rVV10": -1.15, "RPBE": -0.56, "rev-vdW-DF2": -0.98}], "agreement": {"margin": 0.03, "all methods": {"on_each_member's_sign": {"agree": 6, "disagree": 0}, "on_each_pair's_order": {"agree": 13, "disagree": 0, "too_close_to_tell": 2}}, "RPBE against r²SCAN+rVV10": {"on_each_member's_sign": {"agree": 6, "disagree": 0}, "on_each_pair's_order": {"agree": 14, "disagree": 0, "too_close_to_tell": 1}, "mean_difference": 0.78, "mean_absolute_difference_as_percent_of_the_mean_size": 44.9, "mean_absolute_difference_in_changes_between_members_as_percent_of_their_mean_size": 24.1}, "rev-vdW-DF2 against r²SCAN+rVV10": {"on_each_member's_sign": {"agree": 6, "disagree": 0}, "on_each_pair's_order": {"agree": 13, "disagree": 0, "too_close_to_tell": 2}, "mean_difference": 0.238, "mean_absolute_difference_as_percent_of_the_mean_size": 13.7, "mean_absolute_difference_in_changes_between_members_as_percent_of_their_mean_size": 10.8}}}, {"quantity": "the change of the work function, in eV", "methods_and_checks": [{"for": ["1.3 per nm², or 1/12 for each (1×1) cell of the unreconstructed face", "3.8 per nm², or 1/4 for each (1×1) cell of the unreconstructed face", "5.1 per nm², or 1/3 for each (1×1) cell of the unreconstructed face"], "about": "r²SCAN+rVV10, on the lowest structures that a search on learned potentials and DFT's relaxations found. A mean or a change counts from the starting surface. RPBE and rev-vdW-DF2 are single points on the r²SCAN+rVV10 structures and lattice, and of those only rev-vdW-DF2 has dispersion. The cell keeps the untreated lattice, so a modified layer can be strained. Energies have no zero-point, thermal or spin–orbit terms, and none is a barrier. Against measurements, r²SCAN+rVV10 overbound atoms on metals by a mean 12% of their bonds (28% for halogens), where RPBE erred by 5%, and its shifts of levels were off by 38%. Both missed our marks."}, {"for": ["7.6 per nm², or 1/2 for each (1×1) cell of the unreconstructed face", "11.4 per nm², or 3/4 for each (1×1) cell of the unreconstructed face", "15.3 per nm², or 1 for each (1×1) cell of the unreconstructed face"], "about": "r²SCAN+rVV10, on the lowest structures that a search on learned potentials and DFT's relaxations found. A mean or a change counts from the starting surface. RPBE and rev-vdW-DF2 are single points on the r²SCAN+rVV10 structures and lattice, and of those only rev-vdW-DF2 has dispersion. The cell keeps the untreated lattice, so a modified layer can be strained. Energies have no zero-point, thermal or spin–orbit terms, and none is a barrier. Against measurements, r²SCAN+rVV10 overbound atoms on metals by a mean 12% of their bonds (28% for halogens), where RPBE erred by 5%, and its shifts of levels were off by 38%. Both missed our marks. A rebuilt layer's shift of levels depends on the structure that its search ended in, which all the methods share. In 76 such layers a second search moved it by a mean 22% (0.24 eV) in r²SCAN+rVV10, and by up to 2 eV, with a change of sign. It moved 78 plain overlayers' shifts by a mean 4%, and seven of those by 0.05 to 0.5 eV."}], "members": [{"member": "1.3 per nm², or 1/12 for each (1×1) cell of the unreconstructed face", "note": "Its own record lists a doubt.", "r²SCAN+rVV10": 0.0, "RPBE": -0.03, "rev-vdW-DF2": -0.09}, {"member": "3.8 per nm², or 1/4 for each (1×1) cell of the unreconstructed face", "note": "Its own record lists a doubt.", "r²SCAN+rVV10": 0.04, "RPBE": -0.01, "rev-vdW-DF2": -0.18}, {"member": "5.1 per nm², or 1/3 for each (1×1) cell of the unreconstructed face", "note": "Its own record lists a doubt.", "r²SCAN+rVV10": 0.14, "RPBE": 0.06, "rev-vdW-DF2": -0.13}, {"member": "7.6 per nm², or 1/2 for each (1×1) cell of the unreconstructed face", "note": "Its own record lists a doubt.", "r²SCAN+rVV10": 0.25, "RPBE": 0.15, "rev-vdW-DF2": 0.0}, {"member": "11.4 per nm², or 3/4 for each (1×1) cell of the unreconstructed face", "note": "Its own record lists a doubt.", "r²SCAN+rVV10": 0.44, "RPBE": 0.34, "rev-vdW-DF2": 0.16}, {"member": "15.3 per nm², or 1 for each (1×1) cell of the unreconstructed face", "note": "Its own record lists a doubt.", "r²SCAN+rVV10": 0.33, "RPBE": 0.29, "rev-vdW-DF2": 0.1}], "agreement": {"margin": 0.03, "all methods": {"on_each_member's_sign": {"agree": 2, "disagree": 2, "too_close_to_tell": 2}, "on_each_pair's_order": {"agree": 13, "disagree": 2}}, "RPBE against r²SCAN+rVV10": {"on_each_member's_sign": {"agree": 4, "disagree": 0, "too_close_to_tell": 2}, "on_each_pair's_order": {"agree": 14, "disagree": 0, "too_close_to_tell": 1}, "mean_difference": -0.0667, "mean_absolute_difference_as_percent_of_the_mean_size": 33.3, "mean_absolute_difference_in_changes_between_members_as_percent_of_their_mean_size": 17.6}, "rev-vdW-DF2 against r²SCAN+rVV10": {"on_each_member's_sign": {"agree": 2, "disagree": 2, "too_close_to_tell": 2}, "on_each_pair's_order": {"agree": 13, "disagree": 2}, "mean_difference": -0.223, "mean_absolute_difference_as_percent_of_the_mean_size": 111.7, "mean_absolute_difference_in_changes_between_members_as_percent_of_their_mean_size": 35.2}}}, {"quantity": "the energy to take off Pd(g), in eV", "methods_and_checks": ["r²SCAN+rVV10. Each value is one local removal from the lowest structure that a search found, with ligands from within 5 Å. What stays behind was only relaxed, so a value is an upper bound, and can jump by several eV between members with the atom that was within reach and how well its hole heals. All the methods share those structures, so their agreement doesn't make such a jump a trend in etching. None has been checked against a measurement. RPBE and rev-vdW-DF2 are single points on the r²SCAN+rVV10 structures and lattice, and of those only rev-vdW-DF2 has dispersion. The cell keeps the untreated lattice, so a modified layer can be strained. Energies have no zero-point, thermal or spin–orbit terms, and none is a barrier."], "members": [{"member": "1.3 per nm², or 1/12 for each (1×1) cell of the unreconstructed face", "note": "Bonds cut: 9 Pd–Pd and 1 Pd–Br. Its own record lists a doubt.", "r²SCAN+rVV10": 5.36, "RPBE": 3.81, "rev-vdW-DF2": 4.89}, {"member": "3.8 per nm², or 1/4 for each (1×1) cell of the unreconstructed face", "note": "Bonds cut: 9 Pd–Pd and 1 Pd–Br. Its own record lists a doubt.", "r²SCAN+rVV10": 5.27, "RPBE": 3.63, "rev-vdW-DF2": 4.75}, {"member": "5.1 per nm², or 1/3 for each (1×1) cell of the unreconstructed face", "note": "Bonds cut: 9 Pd–Pd and 1 Pd–Br. Its own record lists a doubt.", "r²SCAN+rVV10": 5.19, "RPBE": 3.49, "rev-vdW-DF2": 4.65}, {"member": "7.6 per nm², or 1/2 for each (1×1) cell of the unreconstructed face", "note": "Bonds cut: 8 Pd–Pd and 2 Pd–Br. Its own record lists a doubt.", "r²SCAN+rVV10": 4.83, "RPBE": 3.15, "rev-vdW-DF2": 4.28}, {"member": "11.4 per nm², or 3/4 for each (1×1) cell of the unreconstructed face", "note": "Bonds cut: 8 Pd–Pd and 1 Pd–Br. Its own record lists a doubt.", "r²SCAN+rVV10": 4.63, "RPBE": 3.08, "rev-vdW-DF2": 4.14}, {"member": "15.3 per nm², or 1 for each (1×1) cell of the unreconstructed face", "note": "Bonds cut: 4 Pd–Br. Its own record lists a doubt.", "r²SCAN+rVV10": 4.63, "RPBE": 3.28, "rev-vdW-DF2": 4.05}], "agreement": {"margin": 0.03, "all methods": {"on_each_member's_sign": {"agree": 6, "disagree": 0}, "on_each_pair's_order": {"agree": 13, "disagree": 2}}, "RPBE against r²SCAN+rVV10": {"on_each_member's_sign": {"agree": 6, "disagree": 0}, "on_each_pair's_order": {"agree": 13, "disagree": 1, "too_close_to_tell": 1}, "mean_difference": -1.58, "mean_absolute_difference_as_percent_of_the_mean_size": 31.7, "mean_absolute_difference_in_changes_between_members_as_percent_of_their_mean_size": 37.6}, "rev-vdW-DF2 against r²SCAN+rVV10": {"on_each_member's_sign": {"agree": 6, "disagree": 0}, "on_each_pair's_order": {"agree": 14, "disagree": 0, "too_close_to_tell": 1}, "mean_difference": -0.525, "mean_absolute_difference_as_percent_of_the_mean_size": 10.5, "mean_absolute_difference_in_changes_between_members_as_percent_of_their_mean_size": 12.6}}}, {"quantity": "the energy to take off PdBr₂(g), in eV", "methods_and_checks": ["r²SCAN+rVV10. Each value is one local removal from the lowest structure that a search found, with ligands from within 5 Å. What stays behind was only relaxed, so a value is an upper bound, and can jump by several eV between members with the atom that was within reach and how well its hole heals. All the methods share those structures, so their agreement doesn't make such a jump a trend in etching. None has been checked against a measurement. RPBE and rev-vdW-DF2 are single points on the r²SCAN+rVV10 structures and lattice, and of those only rev-vdW-DF2 has dispersion. The cell keeps the untreated lattice, so a modified layer can be strained. Energies have no zero-point, thermal or spin–orbit terms, and none is a barrier."], "members": [{"member": "3.8 per nm², or 1/4 for each (1×1) cell of the unreconstructed face", "note": "Bonds cut: 9 Pd–Pd and 6 Pd–Br. It had none of its 2 ligands, and took 2 from other atoms. Its own record lists a doubt.", "r²SCAN+rVV10": 6.36, "RPBE": 3.69, "rev-vdW-DF2": 5.67}, {"member": "5.1 per nm², or 1/3 for each (1×1) cell of the unreconstructed face", "note": "Bonds cut: 9 Pd–Pd and 5 Pd–Br. It had 1 of its 2 ligands, and took 1 from other atoms. Its own record lists a doubt.", "r²SCAN+rVV10": 6.23, "RPBE": 3.49, "rev-vdW-DF2": 5.55}, {"member": "7.6 per nm², or 1/2 for each (1×1) cell of the unreconstructed face", "note": "Bonds cut: 1 Pd–Pd and 6 Pd–Br. It had 2 of its 2 ligands already. Its own record lists a doubt.", "r²SCAN+rVV10": 3.13, "RPBE": 0.84, "rev-vdW-DF2": 2.74}, {"member": "11.4 per nm², or 3/4 for each (1×1) cell of the unreconstructed face", "note": "Bonds cut: 1 Pd–Pd and 4 Pd–Br. It had 2 of its 2 ligands already. Its own record lists a doubt.", "r²SCAN+rVV10": 2.86, "RPBE": 1.34, "rev-vdW-DF2": 2.6}, {"member": "15.3 per nm², or 1 for each (1×1) cell of the unreconstructed face", "note": "Bonds cut: 4 Pd–Br. It had 2 of its 2 ligands already. Its own record lists a doubt.", "r²SCAN+rVV10": 3.35, "RPBE": 1.95, "rev-vdW-DF2": 2.93}], "agreement": {"margin": 0.03, "all methods": {"on_each_member's_sign": {"agree": 5, "disagree": 0}, "on_each_pair's_order": {"agree": 9, "disagree": 1}}, "RPBE against r²SCAN+rVV10": {"on_each_member's_sign": {"agree": 5, "disagree": 0}, "on_each_pair's_order": {"agree": 9, "disagree": 1}, "mean_difference": -2.12, "mean_absolute_difference_as_percent_of_the_mean_size": 48.4, "mean_absolute_difference_in_changes_between_members_as_percent_of_their_mean_size": 37.9}, "rev-vdW-DF2 against r²SCAN+rVV10": {"on_each_member's_sign": {"agree": 5, "disagree": 0}, "on_each_pair's_order": {"agree": 10, "disagree": 0}, "mean_difference": -0.488, "mean_absolute_difference_as_percent_of_the_mean_size": 11.1, "mean_absolute_difference_in_changes_between_members_as_percent_of_their_mean_size": 11.4}}}]}